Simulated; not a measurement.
{"formula": "BaBiSe3", "space_group": "C2/m", "property": "Bader charges", "method": {"name": "r²SCAN+rVV10, with Bader's analysis of the density", "program": "our DFT code", "known_error": "In our tests on over 100 crystals, our DFT code's and VASP's mean charges of an element differed by 0.01 e in the median, and by about 0.3 e at most, in perchlorates, where our DFT code's match a calculation with all the electrons."}, "notes": ["Sites are numbered by element in the order of the structure's list, and are given only where an element's atoms differ by 0.05 e or more.", "A Bader charge is not an oxidation state: in a salt it's usually smaller, and in an alloy it also counts how the atoms share the space.", "Our own script averages the atoms' charges, and gives any maximum of the density on a bond between two like atoms of a non-metal or metalloid to those atoms.", "The values leave out spin–orbit coupling.", "The remaining notes are on the crystal's structure and ground state.", "Without spin–orbit coupling, the gap in r²SCAN+rVV10 of a compound of Pb, Bi or Po can be far wider than the real one, as it is in PbTe and Bi₂Te₃.", "With spin–orbit coupling a gap in r²SCAN+rVV10 is usually too narrow, so it needn't be nearer the real one than the gap without."], "values": {"mean_charges_e": {"Ba": 1.49, "Bi": 1.11, "Se": -0.87}, "charges_of_unlike_sites_e": {"Se1": -0.97, "Se2": -1.01, "Se3": -0.62}, "mean_basin_volumes_Å3": {"Ba": 30.1, "Bi": 25.8, "Se": 37.0}}, "structure": {"cell": {"a": 15.384, "b": 5.85, "c": 8.028, "beta": 111.49}, "sites": [["Ba", "4i", 0.1132, 0, 0.3294], ["Bi", "4i", 0.3412, 0, 0.1103], ["Se", "4i", 0.1382, 0, 0.9246], ["Se", "4i", 0.3378, 0, 0.4386], ["Se", "4i", 0.4592, 0, 0.8389]], "relaxed_in": "r²SCAN+rVV10", "starting_structure": "a calculated one from the Alexandria database"}, "ground_state": {"method": "r²SCAN+rVV10", "program": "our DFT code", "energy_above_hull_meV_per_atom": 112, "magnetic_order": "none"}, "notes_on_the_results": {"notes": ["The remaining notes are on the crystal's structure and ground state.", "The crystal lies 112 meV per atom above another structure of this formula, one from Alexandria in space group P2_12_12_1."]}, "run_times": {"this_property": ["Our DFT code, r²SCAN+rVV10 single point with Bader charges (10 atoms, 135 k-points): 12 s on 16 vCPUs (Intel Xeon)."]}}